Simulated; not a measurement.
{"step": "CH3CH(CH3)NCCH3* → CH3C(CH3)NCCH3* + H*", "face": "θ-CuAl₂(101)", "about": "Part of a network of reactions for the thermal atomic layer deposition of CuAl2 on itself. The slab was cut from the crystal at rev-vdW-DF2's lattice (a = 6.044, c = 4.870 Å), and is 6.3 Å thick, with its lowest 42% of atoms held and Al and Cu outermost. In rev-vdW-DF2 its surface energy is 20% above that of the lowest face that was tried, (001), at chemical potentials midway between those of the film's equilibria with its two neighbouring solids. In rev-vdW-DF2's tests of this slab with Cl, CO and an adatom, a finer k-mesh than the energies' moved an energy of adsorption by up to 0.03 eV (2.5%), a wider cell (where the site was the same) by 0.01 eV (1.1%), and more held layers by 0.11 eV (10.4%), where the percentages are of those energies' mean size. By rev-vdW-DF2's static energies this ending would take up more Al even at the film's Al-poor limit, so a lone fragment here binds to a face that would probably be partly covered. The film is taken to be this form of the crystal, though it may grow in another, or be amorphous.", "method": "Plane-wave PAW DFT in our DFT code. rev-vdW-DF2 made the structures and vibrations, from starts that learned potentials proposed, and r²SCAN+rVV10, optB88-vdW and RPBE are single points on those structures. optB88-vdW is close kin to rev-vdW-DF2, so their agreement shows little, and RPBE has no dispersion, so it binds large fragments too weakly. A star marks what is adsorbed. Each fragment is alone in its cell on a clean face, where a film that grows is crowded and rough. Energies are electronic, with no zero-point energy unless they say so. The slab is Al48Cu24, with its lowest 30 atoms held, in a cell of 1.41 nm² by 25 Å, with a dipole correction. Its k-mesh is 2×2 shifted for structures and 3×3 shifted for energies, which are extrapolated from a Gaussian smearing of 0.2 eV. Each energy had a search for lower electronic states. rev-vdW-DF2's also tested for a magnet, and the other methods have spin only where it found one. Wavenumbers are with the slab held still, so by the reduced mass the stretch of a bond to one of its atoms is too low, by up to about half where that atom is much the lighter. Reactants and products are each at their lowest found, and apart, from runs that aren't among those timed here. Atoms count as bonded within 1.22 times the sum of their covalent radii plus 0.1 Å, and hollows of different stacking aren't told apart.", "search": "The learned potential PET-MAD began 18 scans and 40 guesses with the bonds half made, and refined the lowest, which it also tried at 24 other places. Another learned potential climbed from 32 copies of the lowest tops. DFT tried 4 of the lowest paths, and a lower one may exist. Moves between sites and conformers are taken to be faster than the step. One calculator jumped between all these structures, which is the likely cause of any warning on its trajectory's energy.", "known_errors": ["Against 15 barriers of small molecules on Ru, Rh, Ir and NiAl, derived from measurements (three are those of functionals that match molecular beams, one of them RPBE), the mean absolute error was 0.41 eV (46% of the mean size) in rev-vdW-DF2, 0.50 (55%) in r²SCAN+rVV10, 0.35 (39%) in optB88-vdW and 0.16 (18%) in RPBE. On average rev-vdW-DF2 put the 7 from the gas 0.56 eV (77%) too low, the 5 splittings on the surface 0.29 eV (31%) too low and the 3 recombinations 0.28 eV (22%) too high. In rev-vdW-DF2, 29 differences between them of over 0.2 eV (0.87 on average) were 58% off, and 86% had the right sign. So rev-vdW-DF2 missed our pass mark (0.2 eV and 25%, with differences under 50% off and 85% right in sign). RPBE met it. Trends between faces are barely tested. No measured case had a halogen, a precursor or a large ligand, or was on Mo or a silicide.", "A random 162 steps were searched again on PET-MAD alone, about three times as hard and from another seed. In rev-vdW-DF2 its top was over 0.1 eV lower (about 14% of a typical barrier) in 24, and that much higher in 11. Only 10 of the lower ones were converged saddles that lead to the products, and those were at most 0.5 eV lower.", "As a test of the program alone, VASP made r²SCAN+rVV10 single points on the same structures for 1099 steps of smaller fragments without spin. Its barriers differed from our DFT code's by a mean 0.004 eV (0.6% of their mean size), and by at most 0.03."], "outcome": "The top is a saddle that was converged on DFT's forces, with a negative curvature along its mode. DFT relaxations from its two sides gave the structures before and after it. Those could stop at 0.05 eV/Å, so either may be a shelf and no true minimum.", "top_above_the_reactants_eV": {"rev-vdW-DF2": 1.37, "r²SCAN+rVV10": 1.49, "optB88-vdW": 1.43, "RPBE": 1.5, "range": "0.13 eV, 9% of their mean size (0.12 eV without RPBE)"}, "reaction_energy_eV": {"rev-vdW-DF2": 0.77, "r²SCAN+rVV10": 0.79, "optB88-vdW": 0.79, "RPBE": 0.77, "range": "0.02 eV, 3% of their mean size (0.02 eV without RPBE)", "signs": "agree"}, "rates": {"about": "By transition-state theory, at kT/h over the highest in free energy of the top and the two sides, with no tunnelling, diffusion or count of equivalent paths. Where two fragments meet, a constant is per site, and is to be multiplied by both coverages. The adsorbate's atoms vibrate harmonically on a rigid slab, with imaginary modes and those under 50 cm⁻¹ raised to that, which understates the entropy of what is loosely bound.", "°C": [200, 300, 400], "forward": {"rev-vdW-DF2_zero_point_change_to_the_top_eV": -0.23, "rev-vdW-DF2_prefactor_over_the_top_at_300_°C_per_s": "3.4e+12", "log10_rate_constant_per_s": {"rev-vdW-DF2": [0.3, 2.5, 4.0], "r²SCAN+rVV10": [-1.0, 1.4, 3.2], "optB88-vdW": [-0.4, 1.9, 3.6], "RPBE": [-1.1, 1.3, 3.0], "range": [1.4, 1.2, 1.0], "range_without_RPBE": [1.3, 1.1, 0.8]}}, "backward": {"rev-vdW-DF2_zero_point_change_to_the_top_eV": -0.07, "rev-vdW-DF2_prefactor_over_the_top_at_300_°C_per_s": "3.4e+12", "log10_rate_constant_per_s": {"rev-vdW-DF2": [6.8, 7.8, 8.6], "r²SCAN+rVV10": [5.7, 6.9, 7.8], "optB88-vdW": [6.3, 7.4, 8.2], "RPBE": [5.3, 6.6, 7.5], "range": [1.5, 1.2, 1.1], "range_without_RPBE": [1.1, 0.9, 0.8]}}}, "in_rev-vdW-DF2": {"apart": {"CH3CH(CH3)NCCH3*": "C to 1 Al and 1 Cu; N to 1 Al", "CH3C(CH3)NCCH3*": "C to 1 Al and 1 Cu; N to 1 Al", "H*": "H to 1 Al and 1 Cu"}, "along_the_path": {"before": {"eV_against_the_top_on_the_structures_mesh": -1.15, "parting_C7–H8_Å": 1.11, "bonded": "C to 1 Al and 1 Cu; N to 1 Al"}, "top": {"eV_against_the_top_on_the_structures_mesh": 0.0, "parting_C7–H8_Å": 1.72, "bonded": "C to 1 Al and 1 Cu; N to 1 Al; H to 1 Cu"}, "after": {"eV_against_the_top_on_the_structures_mesh": -0.57, "parting_C7–H8_Å": 3.23, "bonded": "C to 1 Al and 1 Cu; N to 1 Al; H to 1 Al and 1 Cu"}}, "at_the_top": {"bonds_to_the_slab_Å": {"C5–Al(s)": [2.02], "C5–Cu(s)": [2.13], "N6–Al(s)": [1.97], "H8–Cu(s)": [1.74]}, "own_bonds_Å": {"C1–C5": 1.51, "C5–N6": 1.4, "N6–C7": 1.37, "C7–C9": 1.5, "C7–C13": 1.5}, "bader_charge_e": -1.42, "bader_charges_e": {"C1": 0.02, "C5": -0.35, "N6": -1.34, "C7": 0.41, "C9": 0.03, "C13": 0.01}, "work_function_eV": {"clean": 4.6, "with_it": 4.04}, "d_band_centre_of_the_bonded_atoms_when_clean_eV": -3.3, "largest_move_of_a_slab_atom_Å": 0.31, "wavenumbers_cm-1": "910i 57 109 126 158 172 189 202 236 249 290 313 369 398 473 503 664 781 801 905 914 931 960 965 1011 1058 1086 1170 1218 1296 1342 1344 1355 1403 1411 1413 1425 1428 1446 2900 2905 2913 2950 2971 2971 2990 3005 3012", "structure_Å": "C1 0.00 0.00 2.62; H2 -0.48 0.81 3.20; H3 -0.78 -0.75 2.42; H4 0.77 -0.46 3.26; C5 0.60 0.46 1.31; N6 1.87 1.05 1.32; C7 2.27 2.01 2.22; H8 2.82 3.18 1.08; C9 3.58 1.83 2.94; H10 4.01 2.80 3.23; H11 3.40 1.24 3.85; H12 4.31 1.29 2.33; C13 1.23 2.80 2.97; H14 1.66 3.77 3.26; H15 0.92 2.29 3.90; H16 0.33 2.97 2.36; Cu(s) 0.73 -1.00 -0.24; Al(s) -0.59 1.23 -0.12; Al(s) 2.76 0.70 -0.40; Cu(s) 3.89 3.04 -0.27"}}, "run_times": ["a search for a fragment's poses with the learned potential PET-MAD (88 atoms): 1,096 s on 16 vCPUs (Intel Xeon).", "a search for a step's saddles with the learned potential PET-MAD (88 atoms): 1,284 s on 16 vCPUs (AMD EPYC).", "rev-vdW-DF2 search for a saddle and its ends in our DFT code, with the learned potential PET-MAD choosing the steps, 2 runs (88 atoms): 517 to 783 s each on 16 vCPUs (AMD EPYC).", "rev-vdW-DF2 relaxation of a slab in our DFT code (72 atoms): 53 s on 16 vCPUs (Intel Xeon).", "rev-vdW-DF2 single point on a slab in our DFT code, with a search for lower electronic states, 3 runs (72 to 88 atoms): 18 to 295 s each on 16 vCPUs (AMD EPYC, Intel Xeon).", "r²SCAN+rVV10 single point on a slab in our DFT code, with a search for lower electronic states, 2 runs (72 to 88 atoms): 322 to 417 s each on 16 vCPUs (Intel Xeon).", "optB88-vdW single point on a slab in our DFT code, with a search for lower electronic states, 2 runs (72 to 88 atoms): 32 to 43 s each on 16 vCPUs (AMD EPYC, Intel Xeon).", "RPBE single point on a slab in our DFT code, with a search for lower electronic states, 2 runs (72 to 88 atoms): 27 to 46 s each on 16 vCPUs (AMD EPYC).", "searches for saddles and their ends with a learned potential, and not DFT (88 atoms): 23 s on one shared H100.", "rev-vdW-DF2 force constants of an adsorbate by finite differences in our DFT code, 3 runs (88 atoms): 458 to 498 s each on 16 vCPUs (AMD EPYC, Intel Xeon)."]}